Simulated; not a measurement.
{"formula": "CrRh2", "space_group": "Cmcm", "property": "orbital make-up of the electronic states", "method": {"name": "r²SCAN, with Löwdin's projections of the states", "program": "our DFT code", "known_error": "In our tests on 61 crystals, our DFT code and VASP agreed within 0.05 eV on a centre and 1 point on a share nine times in ten, but another choice of orbitals often changes a share by 10 to 60% of itself, and typically moves a centre by 0.1 eV, or by 0.3 for an early metal's d and 0.7 for a metal's p."}, "notes": ["Our DFT code projects the states on free atoms' orbitals, made orthogonal by Löwdin's method, and our own script averages over energy, so counts and shares are approximate.", "A shell's centre is the mean energy of the middle 80% of its filled states, over all its element's atoms, and its marks are the means around their 10% and 90% points. Its count includes its share of the bonds, so a formally empty shell has one too.", "Energies are from the Fermi level, and states are counted down to −12 eV, or −17 for Cr 3d. A shell may have gaps between its marks, so its centre is a mean and needn't be a level. Weight in a distant band can pull a mark far out, and the centre too.", "Densities of states are of both spins, and are converged to about 5%, except beside narrow peaks and in dips. Those at the Fermi level are averaged over about 0.1 eV, so beside a steep edge they take in its tail.", "The rest of the states lies in shells that aren't named, such as most elements' outer s, or in no orbital, as between the atoms. Most metals' empty p shells aren't projected on, so their neighbours' counts and shares take in part of that weight.", "The remaining notes are on the crystal's structure and ground state.", "r²SCAN puts the magnetic metals Cr, Fe and Co too low in energy beside many of their compounds, so one that has been made can seem unstable, most of all where that element is among its competing phases.", "r²SCAN can give a metal moments that are too large, or that the real one lacks, and can choose the wrong order.", "r²SCAN's large moments on Cr made several metals' volumes over 5% too large in our tests."], "values": {"filled_shells": {"Cr 3d": {"electrons_per_atom": 4.9, "centre_eV": -2.11, "lower_mark_eV": -4.7, "upper_mark_eV": -0.5}, "Rh 4d": {"electrons_per_atom": 8.2, "centre_eV": -3.04, "lower_mark_eV": -5.2, "upper_mark_eV": -0.7}}, "states_at_the_fermi_level_per_eV_per_atom": 0.88, "mean_states_per_eV_per_atom_in_ranges_from_the_fermi_level": {"−1.5 to 0 eV": 1.28, "−0.3 to 0 eV": 1.04, "0 to 0.3 eV": 0.9, "0 to 1.5 eV": 0.84}, "shares_at_the_fermi_level_percent": {"Rh 4d": 62, "Cr 3d": 27, "the rest": 10}, "states_at_the_fermi_level_per_eV_per_atom_of_its_element": {"Cr 3d": 0.72, "Rh 4d": 0.82}}, "structure": {"cell": {"a": 2.706, "b": 13.884, "c": 4.316}, "sites": [["Cr", "4c", 0, 0.1102, 0.25], ["Rh", "4c", 0, 0.4447, 0.25], ["Rh", "4c", 0, 0.7743, 0.25]], "relaxed_in": "r²SCAN", "starting_structure": "a calculated one from the Alexandria database"}, "ground_state": {"method": "r²SCAN", "program": "our DFT code", "energy_above_hull_meV_per_atom": 47, "magnetic_order": "antiferromagnetic"}, "notes_on_the_results": {"notes": ["Within 1.5 eV of the Fermi level the density of states, per eV and atom and averaged over about 0.1 eV, is highest (1.51) at −0.70 eV. Within 1.5 eV of the Fermi level it is lowest (0.51) at +1.30 eV."]}, "run_times": {"this_property": ["Our DFT code, r²SCAN single point with density of states (12 atoms, 280 k-points, 1,950-point k-mesh for the density of states, spin-polarised): 2.5 min on 16 vCPUs (Intel Xeon)."]}}